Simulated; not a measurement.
{"material": "amorphous GeO₂", "defect": "H in place of O", "method": "These results are calculated by density functional theory, in the hybrid HSE06 unless a key names another functional. The film is modelled by 6 periodic cells, with no surface, which were chosen from 11 for a low energy and a wide gap. First the learned potential PET-MAD-S 1.6 quenched them from the melt at about 60 K/ps, with springs to keep hot anions from pairing. r²SCAN then aged each by keeping whichever of over 100 local disturbances lowered it, and r²SCAN+rVV10 relaxed it to zero stress. Plain r²SCAN then relaxed its atoms once more. Each site is a random O atom of a cell. The film only relaxes about the defect, and isn't melted or annealed with it, so an impurity that was there during growth may be bonded otherwise. Our plane-wave PAW DFT code relaxed each charge at fixed volume and spin, first in r²SCAN (500 eV) from distorted starts and from the neighbouring charges' structures, and then in HSE06 (450 eV) from the best of those, at the k-point (¼, ¼, ¼), with Γ too for the band edges. Spin–orbit coupling and zero-point motion are left out. Charged cells have Kumagai and Oba's correction, and vertical levels that of Gake et al., both in our own code, with the film's dielectric constants from perturbation theory in r²SCAN, at Γ in one to three of its cells.", "known_error": "In our tests, mostly on vacancies, H and main-group guests in oxides and nitrides, a site's thermodynamic level in HSE06 moved by 0.05 eV in VASP at the same structures (root mean square), by 0.2 in a cell four times as large, and by 0.2 with 60% more starts, which moved a mean of six sites by 0.1. Most hardly moved, and a few by 1 eV or more. Those starts moved HSE06's vertical levels by 0.4 eV, and formation energies in both HSE06 and r²SCAN by 0.2, apart from two sites in Si₃N₄. Where we compared them, HSE06's gaps of such cells lay from about 1.5 eV under measured ones (SiO₂ and AlN) to about 1 over (Nb₂O₅), so whether a level near an edge is in a real film's gap isn't settled.", "check_against_measurements": "In HSE06, eleven vertical levels in amorphous oxides were 0.9 eV from measured absorption, photoemission and detrapping energies (root mean square), which misses our bar of 0.6, though an absorption also has the attraction that these leave out. The error in a change was 1.2 eV, against 2.1 for predicting none. HSE06's thermodynamic levels in two silicate glasses failed against redox potentials in melts: under 80% of pairs were in order, and changes were worse than predicting none. A melt compensates each charge and these cells don't, and the errors follow the defect's charge, by about 1 eV for each unit.", "definitions": "A level is the Fermi level at which two relaxed charges are equal in energy, whatever barrier lies between them. A vertical level keeps the atoms of its first charge, and has no attraction between electron and hole. Each method's edges are its own highest filled and lowest empty levels of the same cell with nothing added. They can be tail states, and they and the film's own traps can lie on the miscoordinated atoms that a fast quench leaves. U is the level at which a charge gains an electron less that at which it loses one. It is given only at sites where every carrier is on or beside the defect, so its mean needn't be the difference of the mean levels. A carrier counts as spread if under about half of it lies in a sphere of 15 atoms' volume. So small a cell can't hold a shallow, hydrogen-like state. A state with no unpaired electron is spin-restricted. Each method has its own state of each charge, which is the lowest that it found, except that one with a spread carrier has to be 0.7 eV lower to count, and one with a carrier trapped elsewhere 0.5 eV. Charges that weren't tried can be lower, as the film itself can trap further carriers. A bond is any contact within 0.45 Å of the covalent radii's sum that no third atom bridges at over 80°. Formation energies have the Fermi level at the method's own valence edge, and exchange atoms with H₂ molecules and O₂ molecules. They leave out what the glass itself gained, where undoing the defect shows a gain. An atom's spin or share is that in its Voronoi cell.", "charges_tried": ["+1", "0", "−1"], "site": "2 of 6", "place_angstrom": [5.27, 11.62, 7.91], "bonds_of_the_O_that_was_there_in_r2scan": "Ge at 1.75, Ge at 1.76 Å", "the_host_cells_atoms_by_number_of_bonds_in_r2scan": {"Ge": {"4": 36}, "O": {"2": 72}}, "structure_before_relaxing_made_from_the_r2scan_host": {"lattice_angstrom": [[11.994, -0.055, -0.457], [-0.064, 13.009, -0.021], [-0.457, 0.013, 11.754]], "positions_angstrom": {"Ge1": [7.3, 2.34, 7.74], "Ge2": [1.09, 11.44, 0.11], "Ge3": [5.47, 3.15, 1.85], "Ge4": [3.83, 7.28, 7.82], "Ge5": [9.53, 8.63, 2.75], "Ge6": [8.11, 8.25, 7.25], "Ge7": [3.83, 7.45, 4.79], "Ge8": [6.72, 4.62, 4.1], "Ge9": [0.98, 6.2, 7.11], "Ge10": [3.81, 0.71, 3.23], "Ge11": [1.48, 1.6, 10.77], "Ge12": [1.47, 12.85, 5.11], "Ge13": [7.43, 9.04, 10.18], "Ge14": [3.12, 9.73, 11.31], "Ge15": [3.67, 4.79, 3.41], "Ge16": [11.74, 3.31, 0.39], "Ge17": [9.01, 2.86, 5.45], "Ge18": [10.55, 12.72, -0.31], "Ge19": [7.4, 6.18, 11.47], "Ge20": [8.37, 11.04, 0.94], "Ge21": [4.8, 7.33, 10.65], "Ge22": [1.98, 1.33, 7.74], "Ge23": [4.63, 1.23, 11.28], "Ge24": [10.37, 5.74, 1.64], "Ge25": [10.98, 8.35, 5.73], "Ge26": [3.99, 10.48, 8.29], "Ge27": [5.05, 0.28, 8.36], "Ge28": [9.55, 2.2, 9.81], "Ge29": [11.16, 3.31, 3.51], "Ge30": [7.72, 5.34, 8.5], "Ge31": [1.89, 3.65, 5.6], "Ge32": [5.19, 11.58, 1.57], "Ge33": [1.78, 9.92, 6.02], "Ge34": [0.87, 13.34, 2.28], "Ge35": [10.55, 4.41, 7.74], "Ge36": [6.94, 7.78, 4.35], "O37": [7.86, 2.24, 9.4], "O38": [2.5, 1.13, 2.12], "O39": [5.7, 6.48, 11.89], "O40": [-1.41, 2.97, 9.07], "O41": [10.24, 8.97, 4.3], "O42": [6.8, 4.12, 2.42], "O43": [7.4, 3.29, 4.96], "O44": [4.49, 12.12, 3.08], "O45": [7.03, 4.07, 7.52], "O46": [4.67, 12.85, 0.51], "O47": [6.0, 2.44, 0.37], "O48": [1.86, 9.96, -0.32], "O49": [9.89, 4.22, 6.12], "O50": [8.22, 7.65, 10.91], "O51": [9.85, 2.27, 4.05], "O52": [0.22, 9.52, 6.7], "O53": [3.33, 0.41, 8.34], "O54": [7.82, 8.27, 2.91], "O55": [1.02, 1.81, 9.09], "O56": [7.39, 8.74, 5.74], "O57": [11.37, 11.22, -0.68], "O58": [2.59, 8.61, 5.21], "O59": [0.21, 3.27, 5.37], "O60": [2.58, 3.56, 4.01], "O61": [3.15, 2.06, 10.89], "O62": [9.46, 5.46, 8.6], "O63": [4.46, 10.11, 1.01], "O64": [5.26, 8.08, 3.99], "O65": [11.98, 2.78, 2.06], "O66": [4.09, 4.27, 1.8], "O67": [0.99, 0.32, 6.7], "O68": [3.06, 6.42, 3.59], "O69": [5.6, 0.65, 9.97], "O70": [11.61, 5.08, 0.57], "O71": [0.65, 2.89, 11.63], "O72": [2.58, 10.77, 7.31], "O73": [4.51, 8.89, 7.85], "O74": [4.41, 6.71, 6.28], "O75": [2.59, 2.71, 6.87], "O76": [0.31, 13.44, 3.92], "O77": [5.04, 4.74, 4.51], "O78": [6.9, 11.31, 1.81], "O79": [9.74, 2.93, 11.39], "O80": [2.06, 7.32, 7.94], "O81": [3.62, 10.73, 9.97], "O82": [7.93, 9.41, 8.55], "O83": [9.83, 8.08, 7.01], "O84": [5.72, 8.79, 10.31], "O85": [9.55, 10.11, 1.82], "O86": [4.5, 6.4, 9.18], "O87": [2.08, 5.3, 6.12], "O88": [3.26, 7.99, 11.12], "O89": [7.21, 6.86, 7.81], "O90": [7.19, 5.08, 10.13], "O91": [11.65, 13.74, 0.64], "O92": [10.46, 4.89, 3.18], "O93": [1.53, 11.14, 4.8], "O94": [1.25, 11.67, 1.85], "O95": [-2.0, 0.58, 10.39], "O96": [11.81, 6.82, 5.54], "O97": [8.61, 1.74, 6.73], "O98": [5.07, 1.9, 3.04], "O99": [8.75, 5.49, 1.02], "O100": [12.15, 5.08, 7.77], "O101": [1.73, 12.87, -0.7], "O102": [9.11, 12.6, 0.67], "O103": [3.1, 0.61, 4.83], "O104": [7.48, 6.12, 4.56], "O105": [7.74, 10.5, 11.05], "O106": [5.89, 1.41, 7.34], "O107": [10.54, 7.45, 1.95], "H108": [5.27, 11.62, 7.91]}}, "gap_in_hse06_ev": 5.3, "gap_in_r2scan_ev": 4.03, "levels": [{"charges": "+1/0", "above_valence_edge_in_hse06_ev": 3.05, "below_conduction_edge_in_hse06_ev": 2.25, "above_valence_edge_in_r2scan_ev": 2.13, "notes_on_hse06": ["Here the spin changes on the atoms beside the H, and hardly on the H itself."]}, {"charges": "0/−1", "above_valence_edge_in_hse06_ev": 3.91, "below_conduction_edge_in_hse06_ev": 1.4, "above_valence_edge_in_r2scan_ev": 2.99, "notes_on_hse06": ["Here the spin changes on the atoms beside the H, and hardly on the H itself."]}], "vertical_levels": [{"from_charge": "+1", "to_charge": "0", "above_valence_edge_in_hse06_ev": 4.53, "below_conduction_edge_in_hse06_ev": 0.78}, {"from_charge": "0", "to_charge": "+1", "above_valence_edge_in_hse06_ev": 1.22, "below_conduction_edge_in_hse06_ev": 4.08}, {"from_charge": "0", "to_charge": "−1", "above_valence_edge_in_hse06_ev": 5.22, "below_conduction_edge_in_hse06_ev": 0.08}, {"from_charge": "−1", "to_charge": "0", "above_valence_edge_in_hse06_ev": 2.61, "below_conduction_edge_in_hse06_ev": 2.7}], "u_by_charge_in_hse06_ev": {"0": 0.86}, "states_in_hse06": [{"charge": "+1", "unpaired_electrons": 0, "lowest_of_the_charges_tried_at_fermi_levels": "below 3.05 eV", "formation_energy_in_hse06_ev": 1.08, "formation_energy_in_r2scan_ev": 2.02, "correction_included_in_hse06_ev": 0.26, "bonds_of_the_added_H": "Ge at 1.75, Ge at 1.77 Å", "unpaired_electrons_tried_in_either_method": [0], "starts": {"HSE06": 2, "r²SCAN": 9}, "largest_force_ev_per_angstrom": 0.019, "relaxed_positions_of_atoms_that_moved_over_0.15_angstrom": {"Ge26": [3.82, 10.43, 8.37], "H108": [5.04, 11.68, 8.07]}}, {"charge": "0", "unpaired_electrons": 1, "carriers": "on or beside the defect", "lowest_of_the_charges_tried_at_fermi_levels": "above 3.05 eV and below 3.91 eV", "formation_energy_in_hse06_ev": 4.13, "formation_energy_in_r2scan_ev": 4.15, "bonds_of_the_added_H": "Ge at 1.52 Å", "atoms_with_most_spin": [{"atom": "Ge27", "spin": 0.51, "from_the_added_atom_angstrom": 2.4, "bonds": "O at 1.75, O at 1.77, O at 1.77 Å"}, {"atom": "O106", "spin": 0.14, "from_the_added_atom_angstrom": 4.0, "bonds": "Ge at 1.73, Ge at 1.77 Å"}, {"atom": "H108", "spin": 0.11}], "unpaired_electrons_tried_in_either_method": [1], "starts": {"HSE06": 1, "r²SCAN": 17}, "largest_force_ev_per_angstrom": 0.007, "relaxed_positions_of_atoms_that_moved_over_0.15_angstrom": {"Ge1": [7.26, 2.65, 7.76], "Ge4": [3.78, 7.13, 7.84], "Ge6": [8.16, 8.54, 7.33], "Ge25": [11.04, 8.5, 5.87], "Ge27": [5.13, 0.59, 8.18], "Ge30": [7.98, 5.57, 8.51], "O37": [7.76, 2.43, 9.42], "O45": [7.3, 4.37, 7.46], "O49": [9.97, 4.07, 6.12], "O50": [8.23, 7.81, 10.94], "O52": [0.39, 9.55, 6.75], "O59": [0.22, 3.12, 5.28], "O62": [9.72, 5.6, 8.47], "O72": [2.8, 10.83, 7.16], "O73": [4.4, 8.75, 7.85], "O74": [4.32, 6.58, 6.28], "O80": [2.03, 7.14, 8.01], "O81": [3.46, 10.62, 9.92], "O82": [7.8, 9.68, 8.6], "O83": [9.88, 8.59, 7.17], "O87": [1.87, 5.37, 5.88], "O89": [7.4, 7.1, 7.96], "O90": [7.49, 5.21, 10.13], "O95": [-2.28, 0.57, 10.46], "O96": [11.6, 6.85, 5.85], "O97": [8.44, 1.77, 6.78], "O99": [8.8, 5.64, 1.06], "O100": [12.28, 4.81, 7.68], "O102": [9.13, 12.56, 0.82], "O105": [7.6, 10.58, 11.17], "O106": [5.63, 2.14, 7.49], "O107": [10.64, 7.42, 2.11], "H108": [5.28, 11.24, 8.09]}}, {"charge": "−1", "unpaired_electrons": 0, "carriers": "on or beside the defect", "lowest_of_the_charges_tried_at_fermi_levels": "above 3.91 eV", "formation_energy_in_hse06_ev": 8.04, "formation_energy_in_r2scan_ev": 7.14, "correction_included_in_hse06_ev": 0.26, "bonds_of_the_added_H": "Ge at 1.50 Å", "unpaired_electrons_tried_in_either_method": [0, 2], "starts": {"HSE06": 1, "r²SCAN": 19}, "largest_force_ev_per_angstrom": 0.018, "relaxed_positions_of_atoms_that_moved_over_0.15_angstrom": {"Ge1": [7.14, 2.72, 7.82], "Ge4": [3.75, 7.08, 7.85], "Ge5": [9.63, 8.62, 2.87], "Ge6": [8.21, 8.58, 7.34], "Ge13": [7.36, 9.18, 10.21], "Ge19": [7.49, 6.34, 11.49], "Ge23": [4.73, 1.21, 11.09], "Ge25": [11.08, 8.54, 5.88], "Ge26": [4.09, 10.34, 8.31], "Ge27": [5.27, 0.49, 7.94], "Ge28": [9.39, 2.24, 9.88], "Ge29": [11.06, 3.17, 3.52], "Ge30": [8.02, 5.59, 8.52], "Ge33": [1.97, 9.98, 5.96], "Ge35": [10.62, 4.26, 7.73], "O37": [7.76, 2.57, 9.46], "O41": [10.37, 9.06, 4.38], "O45": [7.34, 4.43, 7.45], "O46": [4.87, 12.9, 0.46], "O49": [9.95, 4.05, 6.13], "O50": [8.22, 7.85, 10.97], "O51": [9.76, 2.16, 4.12], "O52": [0.46, 9.56, 6.75], "O53": [3.45, 0.53, 8.26], "O54": [7.93, 8.26, 3.04], "O59": [0.2, 3.1, 5.28], "O62": [9.76, 5.57, 8.51], "O64": [5.32, 8.07, 4.14], "O69": [5.63, 0.59, 9.79], "O72": [2.93, 10.85, 7.09], "O73": [4.33, 8.69, 7.82], "O74": [4.27, 6.52, 6.28], "O75": [2.53, 2.84, 6.82], "O78": [6.86, 11.22, 1.95], "O80": [2.0, 7.07, 8.02], "O81": [3.32, 10.56, 9.86], "O82": [7.82, 9.71, 8.61], "O83": [9.93, 8.71, 7.17], "O87": [1.79, 5.38, 5.81], "O89": [7.48, 7.14, 8.0], "O90": [7.48, 5.27, 10.14], "O95": [-2.35, 0.58, 10.48], "O96": [11.55, 6.87, 5.88], "O97": [8.35, 1.82, 6.85], "O99": [8.8, 5.67, 1.07], "O100": [12.27, 4.77, 7.66], "O102": [9.13, 12.54, 0.85], "O105": [7.56, 10.59, 11.18], "O106": [5.51, 2.32, 7.65], "O107": [10.66, 7.4, 2.15], "H108": [5.39, 11.08, 8.21]}}]}